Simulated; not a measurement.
{"formula": "InSn2Sb3", "space_group": "I4/mmm", "property": "electric field gradients and quadrupole couplings", "method": {"name": "r²SCAN+rVV10", "program": "dft", "known_error": "In our tests on 74 crystals, 83 quadrupole couplings of various elements lay typically 10% from the measured ones, and within 25% four times in five, though small ones can be far off."}, "notes": ["The gradients are for atoms at rest. Vzz is the tensor's principal value of largest size. A coupling is the size of eQVzz/h, for the isotope's tabulated quadrupole moment Q (Stone, IAEA, INDC(NDS)-0833, 2021). A site's number counts its element's sites in the structure's order.", "Spin–orbit coupling is left out, which can move the gradients at and beside In, Sn and Sb. In our tests it moved some heavy elements' by next to nothing, and Bi's in Bi₂Se₃ by over half."], "caution": "Some of these results are doubtful; see the notes after them.", "values": {"sites": {"In": {"Vzz_1e21_V_per_m2": 0.21, "asymmetry": 0.0, "isotope": "115In", "quadrupole_coupling_size_MHz": 3.89, "highest_NQR_line_MHz": 0.648}, "Sn": {"Vzz_1e21_V_per_m2": null}, "Sb1": {"Vzz_1e21_V_per_m2": 5.66, "asymmetry": 0.0, "Vzz_axis": "along c (towards a neighbouring Sn)", "isotope": "121Sb", "quadrupole_coupling_size_MHz": 74.3, "highest_NQR_line_MHz": 22.3}, "Sb2": {"Vzz_1e21_V_per_m2": -3.28, "asymmetry": 0.0, "Vzz_axis": "along c (along its bonds to In and Sn)", "isotope": "121Sb", "quadrupole_coupling_size_MHz": 43.1, "highest_NQR_line_MHz": 12.9}}}, "structure": {"cell": {"a": 4.308, "c": 18.235}, "sites": [["In", "2a", 0, 0, 0], ["Sn", "4e", 0, 0, 0.3327], ["Sb", "2b", 0, 0, 0.5], ["Sb", "4e", 0, 0, 0.1663]], "relaxed_in": "r²SCAN+rVV10", "starting_structure": "a calculated one from the Alexandria database"}, "ground_state": {"method": "r²SCAN+rVV10", "program": "dft", "energy_above_hull_meV_per_atom": 52, "magnetic_order": "none"}, "notes_on_the_results": {"notes": ["In 10²¹ V/m², Vzz comes out as −0.5 (asymmetry 0.00) at Sn. That isn't given as a value, since it changes much with the k-points.", "At Sb1, a coarser mesh of k-points changes the gradient by 8%.", "At Sb2, a coarser mesh of k-points changes the gradient by 10%.", "By Löwdin's projections, Sb1's p orbital along the axis of Vzz holds 1.08 electrons, and the two across it 1.14 each on average; Sb2's p orbital along the axis of Vzz holds 1.13 electrons, and the two across it 1.11 each on average. These counts move charge from anions to cations, so they compare only between sites with like neighbours, and to about 0.03 electron. In our tests an imbalance of under 0.2 electron followed the gradient poorly.", "At In, a coarser mesh of k-points may change the gradient by up to a quarter, or by 0.04 × 10²¹ V/m² where it is small."]}, "run_times": {"this_property": ["r²SCAN+rVV10 single point with electric field gradients (6 atoms, 2,352 k-points): 10 s on 16 vCPUs (AMD EPYC).", "r²SCAN+rVV10 single point with electric field gradients (6 atoms, 1,125 k-points): 16 s on 4 vCPUs (AMD EPYC).", "r²SCAN+rVV10 single point (6 atoms, 512 k-points): 19 s on 4 vCPUs (AMD EPYC).", "Together these used 5.0 vCPU-minutes."]}}